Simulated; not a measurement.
{"title": "HBr breaking its H–Br bond, on bare WC(0001), ending in W", "sort": "an etchant's dissociation", "process": "chemical etching, by neutral molecules or atoms in a vacuum, with no ions, light or solvent", "equation": "the surface + HBr(g) → Br (on 3 W) + H (on 3 W)", "notation": "A star marks an atom that is bound to the rest of the solid, a dot a dangling bond, and (g) one molecule or atom in the gas.", "surface": "bare WC(0001), ending in W.", "molecules": ["HBr, hydrogen bromide"], "series": [{"series": "A molecule breaks one of its bonds on a bare surface (the surface: bare WC(0001), ending in W)", "what_changes": "the etchant", "here": "HBr"}, {"series": "A molecule breaks one of its bonds on a bare surface (the etchant: HBr)", "what_changes": "the surface and its site", "here": "bare WC(0001), ending in W"}], "method": {"slab": "The slab was cut from the bulk crystal, with 7 atomic layers, and W outermost on both sides. The lowest 3 are held at the bulk's places. For this record DFT relaxed all but the 36 held atoms of the slab's 84 (W₄₈C₃₆), in a periodic cell of 10.07 by 10.07 Å at 120° (0.88 nm²) that is 27.5 Å high.", "dft": "Plane-wave PAW DFT, with a cutoff of 510 eV (around which the plane waves fade out), a 3×3 mesh of k-points centred on Γ, Gaussian smearing of 0.2 eV and a dipole correction. Each gas is one molecule in a box, at the same cutoff. Structures were converged on r²SCAN+rVV10's own forces, to 0.03 eV/Å unless a doubt says otherwise, by our optimiser, in which a learned potential only chooses the next point. Each energy is then a single point with a search for lower electronic states, magnetic ones included. The values in rev-vdW-DF2 and RPBE are such single points on r²SCAN+rVV10's structures, and not those methods' own minima or saddles. RPBE has no dispersion term, so can put a state that dispersion binds, as it does a large adsorbed molecule, far too high. The values on a finer k-mesh are single points on the same structures.", "search": "Paths were searched with the potential PET-MAD (PET-MAD-S 1.6, learned from r²SCAN without spin), with D3(BJ) added. From 1 choice of reacting atoms it relaxed 100 poses with the bonds half made, tried to climb from 12 of them to saddles, and drove the bonds from 10 other starts, and found 9 paths, repeats included. 2 of the lowest paths were then tried in DFT. The record gives one that runs downhill from the gas if there is one, and otherwise the lowest, preferring those without side reactions. A lower path, or another reaction altogether, may exist. Any barrier between the gas and the path's start wasn't searched for in DFT. Beside those counts, a second search from 24 new starts, with another learned potential, offered DFT no further path. The lowest product was sought from poses of the whole gas, and then by 350 relaxations in another learned potential, with the fragments set down at random sites or as in like cases' products. DFT relaxed 4 of the forms that those searches gave. The times that are listed leave out those searches' runs on the potentials.", "zero_point_terms": "They are harmonic, from the vibrations of 9 atoms at and around the reacting bonds, with all the others held.", "warnings": "The optimiser's points go through the program's interface for dynamics, which can warn of a trajectory's energy whenever the search jumps to an unrelated structure. A real change of electronic state at a given structure shows against its single point, and is then listed as a doubt."}, "known_errors": ["This sort of step hasn't been checked against measurements. Where 17 saddles from the same search were set against experiments, mostly for small molecules on silicon and metals, r²SCAN+rVV10's energy from the gas was off by 0.38 eV on average (70% of their mean size), and too low in 16. In a related check of 14 measured bonds of H, O, Cl and I atoms to metals, r²SCAN+rVV10 overbound by a mean 12% (28% in the four with a halogen), where RPBE erred by 5%.", "In a random 44 steps with a whole barrier, a harder search from another seed moved that by a mean 0.04 eV (3%), and lowered no highest saddle by over 0.05 eV, but in two it found only a barrier 0.3 or 0.5 eV (5 or 48%) higher. Of eight with a partial or stray path, it lowered one by 1.05 eV (75% of those barriers' mean). Of 11 with no barrier, it gave a saddle in one. ", "Energies are electronic ones, extrapolated to no smearing, with no zero-point, thermal or entropy terms and no spin–orbit coupling. They hold for this slab and coverage, and the slab's size wasn't varied for this case."], "reacting_bonds": {"mechanism_searched": "One H–Br bond parts. The halves were drawn towards open atoms of the surface, but are free to end anywhere, or to part further.", "site_and_mechanism": "with Br drawn to W and H to W", "bonds_to_break": ["Br85–H86"], "pairs_that_the_search_drew_together": ["W73–Br85", "W74–H86"]}, "outcome": "No barrier was found along this path. DFT followed it downhill to the reacted state. It starts 0.20 eV below the reactants apart, with the gas's nearest atom 3.4 Å from one of the surface's. The lowest product found is another form of Br (on 3 W) + H (on 3 W).", "values": [{"quantity": "barrier from the path's start to its end", "definition": "No saddle was found, in r²SCAN+rVV10. The other methods didn't test that.", "eV": {"r²SCAN+rVV10": 0.0}}, {"quantity": "reaction energy", "definition": "The energy of the path's end less that of the reactants apart. It's negative where the step releases energy. The product is the minimum in which this path ends, and may not be the lowest.", "eV": {"r²SCAN+rVV10": -3.7, "rev-vdW-DF2": -3.33, "RPBE": -2.59, "r²SCAN+rVV10 on a finer k-mesh": -3.67}, "agreement": "The slab's 2 methods with dispersion agree on the sign, and span 0.37 eV, or 10% of r²SCAN+rVV10's value. RPBE, without dispersion, has the same sign as r²SCAN+rVV10.", "zero_point_term_to_add_eV": {"r²SCAN+rVV10": 0.07}}, {"quantity": "reaction energy to the lowest product found", "definition": "The energy of the same bond's splitting, to the lowest product of a separate search over sites and conformers, which a learned potential proposed and DFT relaxed. No path to that product was calculated. This case's series take this value. In it Br85 is bonded to W84, W82 and W73; H86 is bonded to W75, W83 and W74.", "eV": {"r²SCAN+rVV10": -3.82, "rev-vdW-DF2": -3.46, "RPBE": -2.71, "r²SCAN+rVV10 on a finer k-mesh": -3.8}, "agreement": "The slab's 2 methods with dispersion agree on the sign, and span 0.36 eV, or 9% of r²SCAN+rVV10's value. RPBE, without dispersion, has the same sign as r²SCAN+rVV10."}], "states": {"about": "All of these are r²SCAN+rVV10's, unless a key names another method. An atom's number is its place in the cell, and a bonded neighbour is any atom within about 1.3 times the sum of the covalent radii, which at a saddle can be a mere contact. Energies count from the surface before the step, with any arriving gas far away. Stiff vibrations are the harmonic ones above 1300 cm⁻¹, of the atoms around the reacting bonds alone. Where a molecule has no bound empty level, its LUMO is a state of its box. A d band's centre is taken from 10 eV below the Fermi level to 5 eV above. The dipole is the whole cell's, and is positive where its positive end is on top.", "in_order": [{"state": "the surface before the step", "is": "a minimum", "bonded_neighbours_Å": {"W73": "C71 2.16, C61 2.16, C70 2.16", "W74": "C63 2.16, C71 2.16, C62 2.16"}, "bader_charges_e": {"W73": 0.72, "W74": 0.72}, "work_function_eV": 5.17, "d_band_centres_from_the_fermi_level_eV": {"W73": -0.37, "W74": -0.37}, "dipole_e_Å": -0.01}, {"state": "the arriving gas", "is": "a molecule of HBr", "lengths_Å": {"Br85–H86": 1.42}, "stiff_vibrations_per_cm": [2637], "bonded_neighbours_Å": {"Br85": "H86 1.42", "H86": "Br85 1.42"}, "bader_charges_e": {"Br85": -0.13, "H86": 0.13}, "homo_lumo_gap_eV": {"r²SCAN+rVV10": 6.8}}, {"state": "the path's start", "is": "no minimum, but the point from which DFT's free relaxation began, as the potential's search placed it", "energy_eV": -0.2, "lengths_Å": {"Br85–H86": 1.43, "W73–Br85": 4.74, "W74–H86": 3.46}}, {"state": "the path's end", "is": "a minimum", "energy_eV": -3.7, "lengths_Å": {"Br85–H86": 3.55, "W73–Br85": 2.63, "W74–H86": 1.97}, "bonded_neighbours_Å": {"W73": "H86 1.95, C61 2.15, C71 2.15, C70 2.18, Br85 2.63", "W74": "H86 1.97, C63 2.15, C71 2.16, C62 2.17", "Br85": "W84 2.62, W82 2.62, W73 2.63", "H86": "W73 1.95, W77 1.97, W74 1.97"}, "bader_charges_e": {"W73": 1.06, "W74": 0.88, "Br85": -0.53, "H86": -0.56, "sum over the atoms from the gas": -1.09}, "work_function_eV": 4.48, "dipole_e_Å": 0.31, "other_bonds_since_the_reactants": "W73–H86, W77–H86, W82–Br85 and W84–Br85 formed"}]}, "structures": {"about": "Positions in Å of the reacting groups and the atoms that hold them, with the vacuum along +z. The minima and saddles are r²SCAN+rVV10's. The slab is periodic in its plane, so two bonded atoms may be printed a cell apart.", "the path's start": "C61 -0.84 4.36 13.11; C62 -0.84 7.27 13.11; C63 -3.36 8.72 13.10; C70 -3.36 2.91 13.10; C71 -3.36 5.81 13.11; W73 -2.52 4.36 14.46; W74 -2.52 7.27 14.46; W77 0.00 5.81 14.46; W82 -5.03 2.91 14.46; W84 -2.52 1.46 14.46; Br85 -1.72 5.78 18.92; H86 -1.55 5.94 17.51", "the path's end": "C61 -0.83 4.36 13.12; C62 -0.84 7.28 13.12; C63 -3.36 8.73 13.09; C70 -3.36 2.90 13.15; C71 -3.36 5.82 13.12; W73 -2.49 4.40 14.48; W74 -2.53 7.29 14.46; W77 0.02 5.81 14.46; W82 -5.10 2.91 14.48; W84 -2.48 1.40 14.48; Br85 -3.37 2.89 16.44; H86 -1.66 5.85 15.49"}, "run_times": ["search for the step's paths with the learned potential PET-MAD and D3(BJ) (86 atoms): 2,725 s on 16 vCPUs (AMD EPYC).", "starts for a second search with the learned potential PET-MAD and D3(BJ) (86 atoms): 239 s on 8 vCPUs (AMD EPYC).", "searches for saddles and their ends with a learned potential, and not DFT (86 atoms): 8 s on one shared H100.", "r²SCAN+rVV10 relaxation, with the learned potential PET-MAD choosing the steps, 6 runs (84 to 86 atoms): 128 to 526 s each on 16 vCPUs (AMD EPYC, AMD EPYC 9755, Intel Xeon 6975P-C).", "r²SCAN+rVV10 single point, with a search for lower electronic states, 8 runs (84 to 86 atoms): 527 to 1,264 s each on 16 vCPUs (AMD EPYC, AMD EPYC 9755, Intel Xeon, Intel Xeon Platinum 8488C).", "r²SCAN+rVV10 relaxation of a molecule in the DFT code, with the learned potential PET-MAD choosing the steps (2 atoms): 11 s on 8 vCPUs (AMD EPYC).", "r²SCAN+rVV10 single point of a molecule in the DFT code, with a search for lower electronic states, 2 runs (2 atoms): 13 to 24 s each on 8 vCPUs (AMD EPYC, Intel Xeon).", "r²SCAN+rVV10 search for saddles and their ends in the DFT code, with the learned potential PET-MAD choosing the steps (86 atoms): 2,630 s on 16 vCPUs (Intel Xeon).", "rev-vdW-DF2 single point, with a search for lower electronic states, 3 runs (84 to 86 atoms): 265 to 312 s each on 16 vCPUs (AMD EPYC, Intel Xeon 6975P-C).", "RPBE single point, with a search for lower electronic states, 3 runs (84 to 86 atoms): 203 to 493 s each on 16 vCPUs (AMD EPYC, AMD EPYC 9755).", "r²SCAN+rVV10 single point, with a search for lower electronic states, 3 runs (84 to 86 atoms): 779 to 1,365 s each on 32 vCPUs (AMD EPYC 9755, Intel Xeon).", "rev-vdW-DF2 single point of a molecule in the DFT code, with a search for lower electronic states (2 atoms): 11 s on 8 vCPUs (AMD EPYC).", "RPBE single point of a molecule in the DFT code, with a search for lower electronic states (2 atoms): 6 s on 8 vCPUs (AMD EPYC).", "r²SCAN+rVV10 force constants by finite differences in the DFT code, 2 runs (84 to 86 atoms): 1,182 to 1,671 s each on 16 vCPUs (Intel Xeon).", "r²SCAN+rVV10 force constants by finite differences in the DFT code (2 atoms): 19 s on 8 vCPUs (AMD EPYC)."]}